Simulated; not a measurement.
{"formula": "NbRhGe", "space_group": "F-43m", "property": "Seebeck coefficient against doping and temperature", "of": {"carriers": "holes"}, "method": {"name": "Boltzmann equation at a constant relaxation time, on HSE06's bands with spin–orbit coupling, as our own script fitted them to its levels and r²SCAN's", "program": "The DFT code and BoltzTraP2 26.3.1", "known_error": "In our tests on 16 doped crystals with gaps under 1 eV in r²SCAN, it missed 66 measured coefficients by 20 μV/K in the median, and nine in ten by under 70."}, "notes": ["BoltzTraP2 interpolated the bands from 224 k-points that symmetry leaves distinct, and misses further points near the edges by about 3 meV.", "In an intermetallic compound of a transition metal, HSE06 can make the gap far too wide.", "Each mass is that of one parabolic band with as many holes and the same conductivity or Seebeck coefficient.", "While one sign of carrier conducts, the coefficient depends on how the relaxation time changes with energy, and not on its length. The second set of values has scattering in proportion to the density of states, which in doped crystals missed measurements by more, nearly always falling short, and sometimes had the wrong sign.", "Doping only moves the Fermi level in the static crystal's bands, which is crude at 10²¹ per cm³. Phonon drag and polarons are left out, and whether the crystal can be so doped or so heated isn't calculated.", "The remaining notes are on the crystal's structure and ground state.", "In an intermetallic compound, boride, carbide or silicide of a transition metal, the gap in r²SCAN can be too wide as well as too narrow."], "caution": "Some of these results are doubtful; see the notes after them.", "values": {"net_doping_per_cm3": [1e+18, 1e+19, 1e+20, 1e+21], "seebeck_coefficient_microvolt_per_K": {"300 K": [571, 375, 200, 101], "600 K": [727, 530, 338, 182], "900 K": [807, 617, 421, 240]}, "seebeck_coefficient_with_scattering_by_density_of_states_microvolt_per_K": {"300 K": [472, 278, 110, 12], "600 K": [596, 399, 209, 61], "900 K": [618, 482, 288, 116]}, "conductivity_over_relaxation_time_1e18_per_ohm_m_s": {"300 K": [0.056, 0.56, 5.4, 43], "600 K": [0.045, 0.45, 4.4, 38], "900 K": [0.036, 0.35, 3.5, 32]}, "undoped_seebeck_coefficient_microvolt_per_K": {"900 K": -299}, "undoped_seebeck_coefficient_with_scattering_by_density_of_states_microvolt_per_K": {"900 K": -716}, "undoped_conductivity_over_relaxation_time_1e18_per_ohm_m_s": {"900 K": 0.0051}, "undoped_carriers_of_each_sign_per_cm3": {"900 K": 4.1e+16}, "fermi_level_below_the_valence_band_top_eV": {"300 K": [-0.1, -0.04, 0.04, 0.15], "600 K": [-0.28, -0.16, -0.03, 0.11], "900 K": [-0.5, -0.32, -0.14, 0.05]}, "conductivity_mass_in_electron_masses": {"300 K": [0.5, 0.5, 0.52, 0.65], "600 K": [0.63, 0.63, 0.65, 0.74], "900 K": [0.8, 0.8, 0.81, 0.87]}, "seebeck_mass_in_electron_masses": {"300 K": [1.8, 1.8, 2.1, 3.6], "600 K": [3.1, 3.1, 3.2, 4.1], "900 K": [4.0, 4.0, 4.1, 4.5]}, "highest_power_factor_over_relaxation_time_1e10_W_per_m_K2_s": {"300 K": 44, "600 K": 130, "900 K": 190}, "doping_at_that_power_factor_per_cm3": {"300 K": 1e+21, "600 K": 1e+21, "900 K": 1e+21}, "seebeck_coefficient_at_that_power_factor_microvolt_per_K": {"300 K": 101, "600 K": 182, "900 K": 240}, "gap_of_these_bands_eV": 1.33}, "structure": {"cell": {"a": 5.94}, "sites": [["Nb", "4a", 0, 0, 0], ["Rh", "4c", 0.25, 0.25, 0.25], ["Ge", "4b", 0.5, 0.5, 0.5]], "relaxed_in": "r²SCAN", "starting_structure": "a guess, made by putting other elements into a known structure and scaling its cell"}, "ground_state": {"method": "r²SCAN", "program": "dft", "energy_above_hull_meV_per_atom": 7, "magnetic_order": "none"}, "notes_on_the_results": {"notes": ["The bands are r²SCAN's, corrected by a fit to HSE06's own levels at 58 k-points. Near the edges the fit misses a point that is left out of it by about 4 meV, on average.", "The bands have a gap of 1.33 eV, against a gap of 0.88 eV in r²SCAN with spin–orbit coupling.", "Within 0.3 eV of their top, the valence bands have maxima at W (6 valleys, in one spin–orbit branch), at W (6 valleys, in one spin–orbit branch, 0.03 eV lower), at L (4 valleys, 0.11 eV lower), at L (4 valleys, 0.13 eV lower) and further off at other points. Valleys with a barrier of under 15 meV between them count as one. Where the coupling parts the spins, a valley that is named for a point may lie beside it.", "At 900 K and light doping, the undoped crystal's own electrons and holes shrink the second set's values, which then hang on the gap.", "The undoped values hang on the gap, and the coefficient above all on the assumption that electrons and holes have the same relaxation time. At 900 K they hold only for a perfect crystal, since a real one's defects can outnumber so few carriers. At 300 and 600 K the gap is too wide for the sums to give them.", "The highest power factor is sought among the dopings of 10¹⁷ to 10²¹ per cm³ that give the coefficient the carriers' own sign, and leave the Fermi level within 0.5 eV of the gap. At 300, 600 and 900 K it is still rising at one of those limits.", "The remaining notes are on the crystal's structure and ground state.", "The crystal lies 7 meV per atom above another structure of this formula, one from the Materials Project in space group Pnma."]}, "run_times": {"this_property": ["r²SCAN+SOC single point with band energies, 5 runs (3 atoms, 6×6×6 k-mesh): from 5 s (bands at 7 k-points) to 19 s (bands at 145 k-points) on 4 vCPUs (AMD EPYC), summing to 51 s.", "Gaussian-process model of a hybrid's correction to the bands, 3 runs: 1 to 2 s each on 4 vCPUs (AMD EPYC), summing to 5 s.", "HSE06+SOC single point with band energies, 2 runs (3 atoms, 5×5×5 k-mesh, light settings): 46 s (bands at 20 k-points) and 48 s (bands at 28 k-points) on 16 vCPUs (Intel Xeon).", "BoltzTraP2, band interpolation and Boltzmann transport (3 atoms, 10 bands, 224 irreducible k-points): 25 s on 4 vCPUs (AMD EPYC).", "BoltzTraP2, band interpolation and search for valleys (3 atoms, 10 bands, 224 irreducible k-points): 34 s on 4 vCPUs (AMD EPYC).", "Together these used 33 vCPU-minutes."]}}